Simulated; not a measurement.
{"step": "SiCH2CHCH2* → CH2CHCH2* + Si*", "face": "CoSi₂(111)", "about": "Part of a network of reactions for the thermal atomic layer deposition of CoSi2 on itself. The slab was cut from the crystal at rev-vdW-DF2's lattice (a = 5.349 Å), and is 10.7 Å thick, with its lowest 50% of atoms held and Si outermost. In rev-vdW-DF2 it had the lowest surface energy of 18 endings of 9 low-index faces that aren't polar, each in its smallest cell, at chemical potentials midway between those of the film's equilibria with its two neighbouring solids. In rev-vdW-DF2's tests of this slab with Cl, CO and an adatom, a finer k-mesh than the energies' moved an energy of adsorption by up to 0.02 eV (1.6%), a wider cell (where the site was the same) by 0.01 eV (1.2%), and more held layers by 0.09 eV (7.5%), where the percentages are of those energies' mean size.", "method": "Plane-wave PAW DFT in our DFT code. rev-vdW-DF2 made the structures and vibrations, from starts that learned potentials proposed, and r²SCAN+rVV10, optB88-vdW and RPBE are single points on those structures. optB88-vdW is close kin to rev-vdW-DF2, so their agreement shows little, and RPBE has no dispersion, so it binds large fragments too weakly. A star marks what is adsorbed. Each fragment is alone in its cell on a clean face, where a film that grows is crowded and rough. Energies are electronic, with no zero-point energy unless they say so. The slab is Co36Si72, with its lowest 54 atoms held, in a cell of 1.12 nm² by 27.5 Å, with a dipole correction. Its k-mesh is 2×2 shifted for structures and 3×3 shifted for energies, which are extrapolated from a Gaussian smearing of 0.2 eV. Each energy had a search for lower electronic states. rev-vdW-DF2's also tested for a magnet, and the other methods have spin only where it found one. Wavenumbers are with the slab held still, so by the reduced mass the stretch of a bond to one of its atoms is too low, by up to about half where that atom is much the lighter. Reactants and products are each at their lowest found, and apart, from runs that aren't among those timed here. Atoms count as bonded within 1.22 times the sum of their covalent radii plus 0.1 Å, and hollows of different stacking aren't told apart.", "search": "The learned potential PET-MAD began 18 scans and 40 guesses with the bonds half made, and refined the lowest, which it also tried at 24 other places. Another learned potential climbed from 32 copies of the lowest tops. DFT tried 4 of the lowest paths, and a lower one may exist. Moves between sites and conformers are taken to be faster than the step. One calculator jumped between all these structures, which is the likely cause of any warning on its trajectory's energy.", "known_errors": ["Against 15 barriers of small molecules on Ru, Rh, Ir and NiAl, derived from measurements (three are those of functionals that match molecular beams, one of them RPBE), the mean absolute error was 0.41 eV (46% of the mean size) in rev-vdW-DF2, 0.50 (55%) in r²SCAN+rVV10, 0.35 (39%) in optB88-vdW and 0.16 (18%) in RPBE. On average rev-vdW-DF2 put the 7 from the gas 0.56 eV (77%) too low, the 5 splittings on the surface 0.29 eV (31%) too low and the 3 recombinations 0.28 eV (22%) too high. In rev-vdW-DF2, 29 differences between them of over 0.2 eV (0.87 on average) were 58% off, and 86% had the right sign. So rev-vdW-DF2 missed our pass mark (0.2 eV and 25%, with differences under 50% off and 85% right in sign). RPBE met it. Trends between faces are barely tested. No measured case had a halogen, a precursor or a large ligand, or was on Mo or a silicide.", "A random 162 steps were searched again on PET-MAD alone, about three times as hard and from another seed. In rev-vdW-DF2 its top was over 0.1 eV lower (about 14% of a typical barrier) in 24, and that much higher in 11. Only 10 of the lower ones were converged saddles that lead to the products, and those were at most 0.5 eV lower.", "As a test of the program alone, VASP made r²SCAN+rVV10 single points on the same structures for 1099 steps of smaller fragments without spin. Its barriers differed from our DFT code's by a mean 0.004 eV (0.6% of their mean size), and by at most 0.03."], "outcome": "The top is a saddle that was converged on DFT's forces, with a negative curvature along its mode. DFT relaxations from its two sides gave the structures before and after it. Those could stop at 0.05 eV/Å, so either may be a shelf and no true minimum.", "top_above_the_reactants_eV": {"rev-vdW-DF2": 0.55, "r²SCAN+rVV10": 0.76, "optB88-vdW": 0.49, "RPBE": 0.77, "range": "0.28 eV, 44% of their mean size (0.27 eV without RPBE)"}, "reaction_energy_eV": {"rev-vdW-DF2": 0.15, "r²SCAN+rVV10": 0.1, "optB88-vdW": 0.26, "RPBE": 0.49, "range": "0.39 eV, 156% of their mean size (0.16 eV without RPBE)", "signs": "agree"}, "rates": {"about": "By transition-state theory, at kT/h over the highest in free energy of the top and the two sides, with no tunnelling, diffusion or count of equivalent paths. Where two fragments meet, a constant is per site, and is to be multiplied by both coverages. The adsorbate's atoms vibrate harmonically on a rigid slab, with imaginary modes and those under 50 cm⁻¹ raised to that, which understates the entropy of what is loosely bound.", "°C": [200, 300, 400], "forward": {"rev-vdW-DF2_zero_point_change_to_the_top_eV": -0.04, "rev-vdW-DF2_prefactor_over_the_top_at_300_°C_per_s": "3.1e+12", "log10_rate_constant_per_s": {"rev-vdW-DF2": [7.0, 8.0, 8.6], "r²SCAN+rVV10": [4.8, 6.1, 7.1], "optB88-vdW": [7.7, 8.5, 9.1], "RPBE": [4.6, 6.0, 7.0], "range": [3.1, 2.5, 2.1], "range_without_RPBE": [2.9, 2.4, 2.0]}}, "backward": {"rev-vdW-DF2_zero_point_change_to_the_top_eV": 0.0, "rev-vdW-DF2_prefactor_over_the_top_at_300_°C_per_s": "1.6e+13", "log10_rate_constant_per_s": {"rev-vdW-DF2": [9.0, 9.8, 10.3], "r²SCAN+rVV10": [6.2, 7.5, 8.4], "optB88-vdW": [10.8, 11.3, 11.6], "RPBE": [10.3, 10.8, 11.2], "range": [4.6, 3.8, 3.2], "range_without_RPBE": [4.6, 3.8, 3.2]}}}, "in_rev-vdW-DF2": {"apart": {"SiCH2CHCH2*": "Si to 3 Co and 4 Si", "CH2CHCH2*": "C to 1 Co and 1 Si; C to 1 Co; C to 1 Si", "Si*": "Si to 3 Co and 4 Si"}, "along_the_path": {"before": {"eV_against_the_top_on_the_structures_mesh": -0.11, "parting_C6–Si9_Å": 2.05, "bonded": "C to 1 Si; Si to 1 Co and 2 Si"}, "top": {"eV_against_the_top_on_the_structures_mesh": 0.0, "parting_C6–Si9_Å": 2.56, "bonded": "C to 1 Si; Si to 1 Co and 3 Si"}, "after": {"eV_against_the_top_on_the_structures_mesh": -0.11, "parting_C6–Si9_Å": 3.61, "bonded": "C to 1 Si; Si to 3 Co and 4 Si"}}, "at_the_top": {"bonds_to_the_slab_Å": {"C1–Si(s)": [1.97], "Si9–Si(s)": [2.44, 2.49, 2.92], "Si9–Co(s)": [2.56]}, "own_bonds_Å": {"C1–H2": 1.1, "C1–H3": 1.1, "C1–C4": 1.47, "C4–H5": 1.1, "C4–C6": 1.36, "C6–H7": 1.09, "C6–H8": 1.09}, "bader_charge_e": -0.23, "bader_charges_e": {"C1": -0.54, "H2": 0.04, "H3": 0.03, "C4": -0.01, "H5": 0.03, "C6": -0.14, "H7": 0.04, "H8": 0.03, "Si9": 0.29}, "work_function_eV": {"clean": 5.15, "with_it": 4.51}, "d_band_centre_of_the_bonded_atoms_when_clean_eV": -1.26, "largest_move_of_a_slab_atom_Å": 0.12, "wavenumbers_cm-1": "87i 68 85 139 179 206 233 263 350 507 693 732 862 920 977 1022 1046 1179 1267 1364 1409 1547 2934 2995 3024 3032 3121", "structure_Å": "C1 0.00 0.00 2.03; H2 -0.30 1.02 2.31; H3 1.06 -0.15 2.28; C4 -0.88 -1.02 2.62; H5 -1.96 -0.88 2.48; C6 -0.45 -2.14 3.27; H7 -1.16 -2.79 3.77; H8 0.60 -2.26 3.54; Si9 -0.18 -3.78 1.33; Si(s) -0.10 0.05 0.06; Si(s) -0.09 -4.33 -1.53; Co(s) -0.11 -2.19 -0.68; Si(s) -2.09 -3.15 -0.04; Si(s) 1.83 -3.19 -0.02"}}, "run_times": ["a search for a fragment's poses with the learned potential PET-MAD (117 atoms): 788 s on 16 vCPUs (AMD EPYC).", "a search for a step's saddles with the learned potential PET-MAD (117 atoms): 2,208 s on 16 vCPUs (AMD EPYC).", "rev-vdW-DF2 search for a saddle and its ends in our DFT code, with the learned potential PET-MAD choosing the steps, 2 runs (117 atoms): 501 to 740 s each on 16 vCPUs (AMD EPYC).", "rev-vdW-DF2 relaxation of a slab in our DFT code (108 atoms): 32 s on 16 vCPUs (AMD EPYC).", "rev-vdW-DF2 single point on a slab in our DFT code, with a search for lower electronic states, 3 runs (108 to 117 atoms): 19 to 563 s each on 16 vCPUs (AMD EPYC).", "r²SCAN+rVV10 single point on a slab in our DFT code, with a search for lower electronic states, 2 runs (108 to 117 atoms): 115 to 217 s each on 16 vCPUs (AMD EPYC).", "optB88-vdW single point on a slab in our DFT code, with a search for lower electronic states, 2 runs (108 to 117 atoms): 45 to 81 s each on 16 vCPUs (AMD EPYC).", "RPBE single point on a slab in our DFT code, with a search for lower electronic states, 2 runs (108 to 117 atoms): 34 to 47 s each on 16 vCPUs (AMD EPYC).", "searches for saddles and their ends with a learned potential, and not DFT (117 atoms): 24 s on one shared H100.", "rev-vdW-DF2 force constants of an adsorbate by finite differences in our DFT code, 2 runs (117 atoms): 504 to 663 s each on 16 vCPUs (AMD EPYC)."]}